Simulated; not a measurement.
{"formula": "Ag3Fe(CN)6", "space_group": "P-31m", "property": "Bader charges", "method": {"name": "r²SCAN, with Bader's analysis of the density", "program": "our DFT code", "known_error": "In our tests on over 100 crystals, our DFT code's and VASP's mean charges of an element differed by 0.01 e in the median, and by about 0.3 e at most, in perchlorates, where our DFT code's match a calculation with all the electrons."}, "notes": ["A Bader charge is not an oxidation state: in a salt it's usually smaller, and in an alloy it also counts how the atoms share the space.", "Our own script averages the atoms' charges, and gives any maximum of the density on a bond between two like atoms of a non-metal or metalloid to those atoms.", "The remaining notes are on the crystal's structure and ground state.", "r²SCAN can choose the wrong magnetic order, or give one to a crystal that really has none."], "caution": "The crystal's structure or ground state is in some doubt; see the notes after the results.", "values": {"mean_charges_e": {"Ag": 0.65, "Fe": 1.23, "C": 0.9, "N": -1.43}, "mean_basin_volumes_Å3": {"Ag": 23.1, "Fe": 7.8, "C": 11.0, "N": 20.6}}, "structure": {"cell": {"a": 6.642, "c": 7.526}, "sites": [["Ag", "3f", 0.5, 0, 0], ["Fe", "1b", 0, 0, 0.5], ["C", "6k", 0.2245, 0, 0.3431], ["N", "6k", 0.3471, 0, 0.2334]], "relaxed_in": "r²SCAN", "starting_structure": "a calculated one from the Materials Project"}, "ground_state": {"method": "r²SCAN", "program": "our DFT code", "energy_above_hull_meV_per_atom": 436, "magnetic_order": "ferromagnetic", "kind_of_order_is_decided_in_this_method": false}, "notes_on_the_results": {"notes": ["The basins leave out 7% of the cell, where the density is under 0.001 electrons per bohr³.", "The remaining notes are on the crystal's structure and ground state.", "The magnetic order is undecided, since the lowest states are too close to rank with confidence.", "The gap depends on the order: in r²SCAN and on the same k-points, another state, with opposed spins and no net moment, has a gap that is 0.08 eV wider.", "A distortion to a lower symmetry strains the crystal by up to 1.4% and shifts atoms by up to 0.03 Å, which is averaged out in the structure that is given.", "Without a U, the gap in r²SCAN of a compound with moments on an open d shell can be several times too narrow."]}, "run_times": {"this_property": ["Our DFT code, r²SCAN single point with Bader charges (32 atoms, 75 k-points, spin-polarised): 1.8 min on 16 vCPUs (AMD EPYC)."]}}